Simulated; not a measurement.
{"formula": "Sc2ZrFe", "space_group": "Imm2", "property": "magnetocrystalline anisotropy and orbital moments", "method": {"name": "r²SCAN with spin–orbit coupling, in the projected form, by second variation, summed by tetrahedra", "program": "dft", "known_error": "On 20 ferromagnetic metals in our tests, given their measured structures and orders, it had the measured easy direction for 16 and the anisotropy constant within a factor of two for 10, but another order can reverse its sign. r²SCAN has no unique form for spins that can tilt. On 60 random magnets with small cells, in the DFT code but with smearing, older PAW data and coarser k-meshes, the spin–orbit part in its multicollinear form, which we trust less, differed from the projected form's by a median of 21%, and had the other sign for 6. In the projected form, second variation came within 10% of self-consistent runs for 56 of the 58 of those that had both."}, "notes": ["The anisotropy is for 0 K, and includes the dipolar energy. We haven't tested the orbital moments against measurements.", "An element's sites are numbered as they come in the structure.", "The remaining notes are on the crystal's structure and ground state.", "r²SCAN puts the magnetic metals Cr, Fe and Co too low in energy beside many of their compounds, so one that has been made can seem unstable, most of all where that element is among its competing phases.", "r²SCAN can give a metal moments that are too large, or that the real one lacks, and can choose the wrong order."], "values": {"anisotropy_constant_MJ_per_m3": 0.24, "anisotropy_energy_meV_per_magnetic_atom": 0.12, "easy_axis": "c", "hard_axis": "b", "direction_is_clear_of_the_k_point_error": true, "orbital_moments_μB": {"spins along c": {"Sc2": -0.006, "Zr": -0.01, "Fe": 0.042}, "spins along a": {"Sc2": -0.003, "Zr": -0.007, "Fe": 0.033}}}, "structure": {"cell": {"a": 3.331, "b": 4.915, "c": 9.756}, "sites": [["Sc", "2a", 0, 0, 0], ["Sc", "2b", 0, 0.5, 0.2033], ["Zr", "2a", 0, 0, 0.4053], ["Fe", "2b", 0, 0.5, 0.7099]], "relaxed_in": "r²SCAN", "starting_structure": "a calculated one from the Alexandria database"}, "ground_state": {"method": "r²SCAN", "program": "dft", "energy_above_hull_meV_per_atom": 123, "magnetic_order": "antiferromagnetic"}, "notes_on_the_results": {"notes": ["In the calculated order, spins are parallel out to 4.91 Å, and opposed in all of the Fe–Fe pairs at 5.71 Å and in none at 5.94 Å. The real crystal's pattern can be another.", "Spin–orbit coupling is added to the collinear state by second variation. In r²SCAN the spin moments within atomic spheres are Sc1 ±0.16, Sc2 ±0.27, Zr ±0.16, Fe ±1.56 μB.", "The easiest direction is c. Spins along a cost 0.120 meV per magnetic atom more, and along b, the hardest, 0.175. The barrier between the first two is K = 0.241 MJ/m³, to within about 0.004 from the k-points and how they are summed.", "In meV per magnetic atom, the energy along a less that along c is made of +0.128 from spin–orbit coupling in second variation with smearing, −0.004 from removing the smearing and −0.004 from the dipolar fields between the atoms (without a sample's shape). Half the change in each element's spin–orbit energy is Sc +0.001, Zr +0.050, Fe +0.077. That splits what two elements cause together equally between them, and would add up to the first part if second order were exact.", "Orbital moments are means over a site's atoms, projected on orthogonalised (Löwdin) atomic orbitals, in second variation, and positive where parallel to the atom's spin.", "The dipolar part is summed over the spin density of the run without spin–orbit coupling. It leaves out each atom's field on itself, taking an atom to be all the points that lie nearest to it. With touching spheres as the atoms, it would be −0.002 meV per magnetic atom, in place of −0.004.", "In its projected form, r²SCAN sees the spin density only along the direction that is being tested, so a tilt of the spins away from that direction has no exchange field.", "The finest k-mesh has 2,048 points. The directions' energies are summed on it by tetrahedra, which have no smearing but converge more slowly with the k-mesh. The density, the spin and orbital moments and the elements' shares have a Gaussian smearing of 0.1 eV. The PAW data and the cutoff, of 561 eV, are the defaults of the DFT code.", "The remaining notes are on the crystal's structure and ground state.", "Another structure of this formula, one from Alexandria in space group Cmcm, lies 27 meV per atom below the crystal."]}, "run_times": {"this_property": ["r²SCAN single point (8 atoms, 256 k-points, spin-polarised): 68 s on 4 vCPUs (Intel Xeon).", "NumPy and SciPy, dipolar sum over the spin density: 6 s on 4 vCPUs (Intel Xeon).", "r²SCAN single point with force-theorem magnetic anisotropy, continued from the converged state, 2 runs (8 atoms, 256 k-points, spin-polarised): 4.3 min and 12 min (2,048-point k-mesh for the non-self-consistent bands) on 4 vCPUs (Intel Xeon).", "Together these used 71 vCPU-minutes."]}}